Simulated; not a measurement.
{"formula": "ZrOSCl6", "space_group": "P2_1/c", "property": "lattice thermal conductivity", "of": {"temperature_K": 600}, "method": {"name": "the phonons' Boltzmann equation by relaxation times, with three-phonon and isotope scattering, and wave-like tunnelling between branches, on forces from r²SCAN+rVV10", "program": "The DFT code and phono3py 4.13, with our own scripts for the force constants", "known_error": "In our tests near 300 K, some in PBEsol, crystals that were too anharmonic for this method or had imaginary modes came out at 0.3 to 4 times the measured value."}, "notes": ["An element's sites are numbered in the order in which the structure lists them.", "The remaining notes are on the crystal's structure and ground state.", "A real form can lie above another if it is made at high pressure or temperature. DFT can also misrank two forms, as r²SCAN puts rutile above anatase, and hcp Co above bcc.", "Another structure of this formula may hold other molecules, as an isomer does, and then isn't a form of the same compound.", "In a crystal of molecules, the gap in r²SCAN+rVV10 was typically 35 to 45% narrower than by G₀W₀ in our tests."], "caution": "Some of these results are doubtful; see the notes after them.", "values": {"conductivity_W_per_m_K": null}, "structure": {"cell": {"a": 7.037, "b": 23.563, "c": 6.645, "beta": 115.11}, "sites": [["Zr", "4e", 0.1588, 0.0703, 0.0027], ["O", "4e", 0.1727, 0.5952, 0.7372], ["S", "4e", 0.3394, 0.6297, 0.9042], ["Cl", "4e", 0.0396, 0.5243, 0.2874], ["Cl", "4e", 0.1769, 0.1575, 0.1892], ["Cl", "4e", 0.2236, 0.6561, 0.1254], ["Cl", "4e", 0.2752, 0.1033, 0.7386], ["Cl", "4e", 0.3314, 0.7067, 0.753], ["Cl", "4e", 0.477, 0.0299, 0.256]], "relaxed_in": "r²SCAN+rVV10", "starting_structure": "a measured one from the Crystallography Open Database"}, "ground_state": {"method": "r²SCAN+rVV10", "program": "dft", "energy_above_hull_meV_per_atom": 14, "magnetic_order": "none"}, "notes_on_the_results": {"notes": ["The conductivity isn't settled, since the fitted force constants give imaginary phonons, among them one of 9i cm⁻¹ at Γ, moving the atoms mostly along a, with 60% of its kinetic energy on Cl (10% on Cl3 and 10% on Cl2) and 26% on Zr, which may be the fit's error or a real instability.", "With the imaginary modes simply left out, phono3py gives 0.28 W/(m K) at 600 K, as a mean over directions, with principal values from 0.26 to 0.31. That is by relaxation times and tunnelling, and without four-phonon scattering. It may be far off, and counts as no value. In our test in DFT, five real crystals with modes of up to 110i cm⁻¹ came out at 0.3 to 1.9 times their measured conductivities.", "Its harmonic spectrum, by frozen waves, leaves it unsettled whether any mode is imaginary. The lowest came out at 9i cm⁻¹ at Γ.", "The remaining notes are on the crystal's structure and ground state.", "The crystal's relaxation moved far from the starting structure.", "Its cell's b ends 9% longer than in the measured structure from which it began, which is beyond the usual error.", "The crystal lies 14 meV per atom above another structure of this formula, one from the Materials Project in space group P2_1/c too but with its atoms arranged differently."]}, "run_times": {"this_property": ["Drawing of randomly displaced supercells: 4 s on 4 vCPUs (Intel Xeon).", "r²SCAN+rVV10 single point, 74 runs: from 13 s (108 atoms, 2 k-points) to 94 s (180 atoms, 2 k-points) on 16 vCPUs, summing to 52 min.", "r²SCAN DFPT permittivity and Born charges with their ground state (36 atoms, 12 k-points, further k-points of its own for the field's response): 47 s on 16 vCPUs (Intel Xeon).", "phono3py, harmonic phonons, after a fit of force constants to given forces (36 atoms, 147 q-points): 7.1 min on 16 vCPUs (AMD EPYC).", "phono3py, phonon Boltzmann transport by relaxation times with three-phonon scattering, after a fit of force constants to given forces (36 atoms, 147 q-points): 12 min on 16 vCPUs (AMD EPYC).", "Together these used 19 vCPU-hours."]}}